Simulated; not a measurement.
{"formula": "BaAg2In10", "space_group": "Fmmm", "property": "plasma frequency and Fermi velocity", "method": {"name": "r²SCAN", "program": "The DFT code and BoltzTraP2 26.3.1", "known_error": "In our tests on 28 metals, its plasma frequencies missed the measured ones by 13% in the median and were mostly too high, most of all in the magnets Fe and FeSn, at 1.7 and 2.6 times the measured."}, "notes": ["BoltzTraP2 interpolated the bands from 5623 irreducible k-points. The sums over the Fermi surface are at 300 K, without spin–orbit coupling. The plasma frequency is Drude's, unscreened. All electrons are taken to have one mean free path λ, which isn't calculated. Correlations that make electrons heavier are left out."], "values": {"plasma_frequency_eV": 4.87, "rms_fermi_velocity_1e5_m_per_s": 8.13, "resistivity_times_mean_free_path_1e-16_ohm_m2": 18.0, "lowest_plasma_frequency_eV": 4.39, "highest_plasma_frequency_eV": 5.49, "resistivity_times_mean_free_path_along_best_axis_1e-16_ohm_m2": 14.8, "resistivity_times_mean_free_path_along_worst_axis_1e-16_ohm_m2": 20.4}, "structure": {"cell": {"a": 5.848, "b": 13.707, "c": 16.967}, "sites": [["Ba", "4a", 0, 0, 0], ["Ag", "8d", 0.25, 0, 0.25], ["In", "8e", 0.25, 0.25, 0], ["In", "16m", 0, 0.1106, 0.3769], ["In", "16m", 0, 0.1706, 0.1847]], "relaxed_in": "r²SCAN", "starting_structure": "a calculated one from the Alexandria database"}, "ground_state": {"method": "r²SCAN", "program": "dft", "energy_above_hull_meV_per_atom": 55, "magnetic_order": "none"}, "notes_on_the_results": {"notes": ["The plasma frequency is 5.49 eV along a, 4.66 along c and 4.39 along b, with a root mean square of 4.87. On their own k-mesh, these sums have 0.36 states per eV and atom at the Fermi level.", "The resistivity times λ is 14.8 × 10⁻¹⁶ Ω m² along a, 19.9 along b and 20.4 along c, with a harmonic mean of 18.0."]}, "run_times": {"this_property": ["r²SCAN single point with band energies, 15 runs (13 atoms, 160 k-points): from 17 s (bands at 320 k-points) to 3.3 min (bands at 1,406 k-points) on 16 vCPUs, summing to 17 min.", "BoltzTraP2, band interpolation and Boltzmann transport, 5 runs (13 atoms, 7 bands): from 5 s (57 irreducible k-points) to 35 s (2,106 irreducible k-points) on 4 vCPUs (AMD EPYC), summing to 65 s.", "BoltzTraP2, band interpolation and Boltzmann transport (13 atoms, 7 bands, 5,623 irreducible k-points): 2.4 min on 32 vCPUs (AMD EPYC).", "Together these used 5.8 vCPU-hours."]}}